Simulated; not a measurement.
{"formula": "BaMg2Zn2Ge2", "space_group": "R-3m", "property": "relaxed structure and formation energy", "method": {"name": "r²SCAN", "program": "dft", "known_error": "On alloys and other crystals with few anions or none in our tests, it missed measured formation enthalpies by 0.05 eV per atom and volumes by 1.5% on average. Its competing phases and elements may have used any of our builds. Put on one zero, their energies agreed within 0.13 meV per atom in nine of ten, but about one magnetic run in fifty ended in another state."}, "notes": ["A learned potential took the relaxation's first steps, and DFT finished it. No distortion of lower symmetry was looked for, except any that an order of spins or orbitals brings, so the crystal may be unstable against one.", "The hull is built from a list of measured and predicted phases of these elements, in the same method. Most of those were relaxed by a learned potential and then loosely by DFT, which in a few left the potential's cell as it was.", "The states at the Fermi level are averaged over about 0.1 eV.", "Our list of phases has no other structure of this formula, so none was compared."], "structure": {"cell": {"a": 4.486, "c": 26.263}, "sites": [["Ba", "3a", 0, 0, 0], ["Mg", "6c", 0, 0, 0.1403], ["Zn", "6c", 0, 0, 0.4476], ["Ge", "6c", 0, 0, 0.2483]], "relaxed_in": "r²SCAN", "before_relaxation": {"source": "a calculated one from the Alexandria database", "space_group": "R-3m", "cell": {"a": 4.557, "c": 26.221}, "sites": [["Ba", "3a", 0, 0, 0], ["Mg", "6c", 0, 0, 0.1398], ["Zn", "6c", 0, 0, 0.445], ["Ge", "6c", 0, 0, 0.2483]]}}, "values": {"formation_energy_eV_per_atom": -0.332, "energy_above_hull_meV_per_atom": 102, "cohesive_energy_eV_per_atom": 2.64, "band_gap_eV": 0.0, "states_at_fermi_level_per_eV_per_atom": 0.23, "unenhanced_sommerfeld_coefficient_mJ_per_K2_per_mol_of_atoms": 0.55, "density_g_per_cm3": 5.03, "volume_Å3_per_atom": 21.8, "magnetic_order": "none", "dimensions_of_bonding": 3, "is_polar": false, "nearest_neighbours_Å": {"Mg–Zn": 2.68, "Zn–Ge": 2.7, "Ba–Ge": 3.42}, "neighbours": {"Ba": "6 Ge at 3.42 Å and 2 Mg at 3.68 Å", "Mg": "3 Zn at 2.68 Å, 4 Ge (1 at 2.84 and 3 at 2.97 Å), 3 Mg at 2.94 Å and 1 Ba at 3.68 Å [3 more Zn at 3.32 Å]", "Zn": "3 Mg at 2.68 Å, 3 Ge at 2.70 Å and 1 Zn at 2.75 Å", "Ge": "3 Zn at 2.70 Å, 4 Mg (1 at 2.84 and 3 at 2.97 Å) and 3 Ba at 3.42 Å"}, "shortest_distances_of_other_pairs_Å": {"Ba–Zn": 3.96}, "lowest_mixture_of_other_formulas": [{"formula": "BaMg4Ge3", "space_group": "P4/mmm", "share_of_atoms": 0.571, "formation_energy_eV_per_atom": -0.486, "structure_is_from": "the Materials Project"}, {"formula": "BaZn13", "space_group": "Fm-3c", "share_of_atoms": 0.267, "formation_energy_eV_per_atom": -0.216, "structure_is_from": "the Materials Project"}, {"formula": "Ba3Zn2Ge4", "space_group": "C2/m", "share_of_atoms": 0.15, "formation_energy_eV_per_atom": -0.62, "structure_is_from": "Alexandria"}, {"formula": "BaZn2Ge2", "space_group": "I4/mmm", "share_of_atoms": 0.012, "formation_energy_eV_per_atom": -0.446, "structure_is_from": "the Materials Project"}], "energy_above_that_mixture_meV_per_atom": 102}, "notes_on_the_results": {"notes": ["The formation energy is relative to bcc Ba, hcp Mg, hcp Zn and diamond Ge.", "No moments survive from a start with parallel spins.", "Its electrons could fill whole bands, but these overlap the next by at least 1.27 eV."]}, "run_times": {"relaxation_and_ground_state": ["The learned potential PET-MAD, first guess at the structure, which DFT may not use (7 atoms): 13 s on 4 vCPUs (Intel Xeon).", "r²SCAN single point, 4 runs (7 atoms): from 8 s (256 k-points, light settings) to 14 s (722 k-points) on 4 vCPUs (AMD EPYC), summing to 45 s.", "r²SCAN relaxation, 2 runs (7 atoms): 6 s (338 k-points, 5 steps) and 7 s (722 k-points, 4 steps) on 16 vCPUs (AMD EPYC).", "r²SCAN single point with band energies (7 atoms, 392 k-points, bands at 156 k-points): 28 s on 4 vCPUs (AMD EPYC).", "Together these used 9.2 vCPU-minutes."]}}